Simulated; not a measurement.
{"material": "amorphous Ge₂₁Si₁₅Se₆₄", "family": "chalcogenide glasses", "design": {"Ge": 21, "As": 0, "Sb": 0, "Si": 15, "Ga": 0, "chalcogens": {"Se": 100}}, "nominal_atomic_percent": {"Ge": 21, "Si": 15, "Se": 64.0}, "method": "A learned potential (a NEP fitted to r²SCAN-D3) cooled 16 melts of about 400 atoms from 1400 K at 0.5 K/ps in LAMMPS. The melts were cooled under 0.1 GPa, which was then released. The densities and neighbours are the potential's, at 300 K, over the 16 that stayed amorphous. The mean coordination counts an atom's neighbours, which lie within 1.18 times the sum of the covalent radii. The neighbours are counted in the same way. The rest are means over small cells, which the potential quenched faster. r²SCAN-D3 in the DFT code relaxed the atoms without spin, in a cell whose volume the potential had set, and HSE06 was run on the result. A gap lies between a cell's highest filled and lowest empty levels at Γ. The gap without tail states leaves about four orbitals per hundred atoms out of each band. The formation energy is from the elements' crystals, with no correction. The quench is many orders of magnitude faster than any real melt's, and the glass has no hydrogen or pores, so a deposited film may be denser or lighter. This composition may crystallise or unmix when it is really melted. In tests r²SCAN-D3 lowered the potential's resting cells by 20 to 75 meV/atom, so the potential's structures are approximate.", "check_against_measurements": {"summary": "This method's density was compared with 44 bulk chalcogenide glasses. It was 5% low on average and 12% low at worst, and a change between any two was off by 4.4% (root mean square). Between like glasses of one series it did no better than keeping the volume of an atom constant. The error follows the composition, for a reason that is unchecked. Ge–As–Se glasses with at most 25% Ge and at least 60% Se were 6 to 10% too light and GeS₂ 12%, while selenides with 33 to 40% Ge were within 2%, glasses with Ga within about 3%, and tellurides 0 to 5% too light. The number density is the same quantity over the known mean mass, so it has the same errors. No deposited film was compared, and nor was any gap, formation energy or coordination number.", "properties": {"density": {"bar": "met", "least_change_taken_as_resolved": "13%"}, "number density": {"bar": "met", "least_change_taken_as_resolved": "13%"}}}, "density_g_per_cm3": {"mean": 3.67, "standard_error": 0.018}, "atoms_per_nm3": {"mean": 31.572, "standard_error": 0.152}, "mean_coordination": {"mean": 2.71, "standard_error": 0.003}, "formation_energy_ev_per_atom": {"mean": -0.283, "standard_error": 0.004}, "r2scan_gap_ev": {"mean": 1.052, "standard_error": 0.138}, "r2scan_gap_without_tail_states_ev": {"mean": 1.845, "standard_error": 0.064}, "hse06_gap_ev": {"mean": 1.507, "standard_error": 0.155}, "hse06_gap_without_tail_states_ev": {"mean": 2.405, "standard_error": 0.063}, "each_glass_density_g_per_cm3": [3.717, 3.614, 3.69, 3.7, 3.586, 3.648, 3.781, 3.661, 3.744, 3.786, 3.55, 3.647, 3.732, 3.576, 3.658, 3.633], "neighbours": {"Ge": {"Ge": {"number": 0.171, "distance_angstrom": 2.564}, "Si": {"number": 0.005, "distance_angstrom": 2.424}, "Se": {"number": 3.504, "distance_angstrom": 2.436}}, "Si": {"Ge": {"number": 0.007, "distance_angstrom": 2.424}, "Si": {"number": 0.002, "distance_angstrom": 2.374}, "Se": {"number": 3.991, "distance_angstrom": 2.295}}, "Se": {"Ge": {"number": 1.15, "distance_angstrom": 2.436}, "Si": {"number": 0.935, "distance_angstrom": 2.295}, "Se": {"number": 0.004, "distance_angstrom": 2.394}}}, "small_cells": {"asked": 6, "relaxed": 6, "with_hse06": 6, "whose_relaxation_ended_early": 0, "with_crystalline_order": 0}, "run_times": ["a learned potential's quench at 0.5 K/ps in LAMMPS, 4 melts to a run, 4 runs (400 atoms): 4,343 to 5,666 s each on 4 vCPUs (AMD EPYC, Intel Xeon).", "a learned potential's quench of 6 small cells in LAMMPS (80 atoms): 234 s on 4 vCPUs (AMD EPYC).", "r²SCAN-D3 relaxation, 6 runs (80 to 81 atoms): 121 to 885 s each on 16 vCPUs (AMD EPYC, Intel Xeon).", "r²SCAN-D3 single point, 6 runs (80 to 81 atoms): 10 to 23 s each on 16 vCPUs (AMD EPYC).", "HSE06 single point, 6 runs (80 to 81 atoms): 28 to 57 s each on 16 vCPUs (AMD EPYC, Intel Xeon)."]}